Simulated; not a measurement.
{"formula": "Y2FeO5", "space_group": "Pnma", "property": "magnetic moments under pressure", "method": {"name": "r²SCAN+U (U = 2.5 eV on Fe), from cells of slightly less and more volume with the shape and atoms relaxed, at 0 K", "program": "dft", "known_error": "In our tests of r²SCAN on three strongly magnetic metals, the net moment's fall with pressure was within 12% of the measured one in two of them, but three times too small in YFe₂, and in 29 crystals whose d ln m/d ln V was 1 or more, another meta-GGA found no magnetic order in half, and typically differed by a factor of two in the rest."}, "notes": ["The remaining notes are on the crystal's structure and ground state.", "r²SCAN+U can choose the wrong magnetic order, or give one to a crystal that really has none."], "caution": "The crystal's structure or ground state is in some doubt; see the notes after the results.", "values": {"log_moment_slope_with_log_volume": 0.26, "hydrostatic_bulk_modulus_GPa": 149}, "structure": {"cell": {"a": 10.354, "b": 3.661, "c": 11.143}, "sites": [["Y", "4c", 0.0967, 0.25, 0.2176], ["Y", "4c", 0.1358, 0.25, 0.5577], ["Fe", "4c", 0.1919, 0.25, 0.875], ["O", "4c", 0.0205, 0.25, 0.8337], ["O", "4c", 0.214, 0.25, 0.0371], ["O", "4c", 0.2485, 0.25, 0.379], ["O", "4c", 0.2639, 0.25, 0.7247], ["O", "4c", 0.4853, 0.25, 0.1026]], "relaxed_in": "r²SCAN+U (U = 2.5 eV on Fe)", "starting_structure": "a calculated one from the Alexandria database"}, "ground_state": {"method": "r²SCAN+U", "program": "dft", "energy_above_hull_meV_per_atom": 57, "magnetic_order": "ferromagnetic", "kind_of_order_is_decided_in_this_method": false}, "notes_on_the_results": {"notes": ["With 2% less and more volume (steps of 0.02 in ln V), and the shape and atoms relaxed, in the same magnetic order, the pressure changes by +3.11 and −2.85 GPa, which is a bulk modulus of 149 GPa. Each 1% of volume changes a by 0.40%, b by 0.28% and c by 0.31%.", "The integral of the spin density's size, which is 0.54 μB per atom, changes by −0.51% when squeezed and by +0.53% when stretched, so d ln m/d ln V is 0.26. The net moment doesn't change.", "The remaining notes are on the crystal's structure and ground state.", "The magnetic order is undecided, since the lowest states are too close to rank with confidence.", "The ground state's Fermi level lies about 1.6 eV below a gap of about 0.6 eV, with 4 holes between them for every 32 atoms.", "The crystal comes out as a metal with its U, which suits insulators: a U favours moments, and an order of charges or orbitals that would open a gap can be missed."]}, "run_times": {"this_property": ["r²SCAN+U relaxation in a fixed cell, 6 runs (32 atoms, 224 k-points, spin-polarised): from 1.8 min (4 steps) to 2.2 min (5 steps) on 16 vCPUs (AMD EPYC), summing to 12 min."]}}